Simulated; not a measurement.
{"formula": "Ti3Pd4Sn2", "space_group": "P-3m1", "property": "electric field gradients and quadrupole couplings", "method": {"name": "r²SCAN", "program": "our DFT code", "known_error": "In our tests on 74 crystals, none a known magnet or with a U, 83 quadrupole couplings lay typically 10% from the measured ones, but small ones can be far off, and in four salts with nearly degenerate d orbitals Fe's Mössbauer splittings were mostly 1.6 to 3 times too large."}, "notes": ["The gradients are for atoms at rest. Vzz is the tensor's principal value of largest size. A coupling is the size of eQVzz/h, for the isotope's tabulated quadrupole moment Q (Stone, IAEA, INDC(NDS)-0833, 2021). A site's number counts its element's sites in the structure's order.", "Spin–orbit coupling is left out, which can move the gradients at and beside Sn. In our tests it moved some heavy elements' by next to nothing, and Bi's in Bi₂Se₃ by over half.", "The gradients are those of the magnetic state, whose order, uneven filling of the orbitals or slight distortion can give a site a gradient or an asymmetry that the structure's symmetry forbids. Where it makes a site's atoms differ, the largest is given. An NQR line leaves out the hyperfine field of that order, which would split it.", "The remaining notes are on the crystal's structure and ground state.", "r²SCAN can give a metal moments that are too large, or that the real one lacks, and can choose the wrong order."], "caution": "Some of these results are doubtful; see the notes after them.", "structure": {"cell": {"a": 4.513, "c": 8.472}, "sites": [["Ti", "1a", 0, 0, 0], ["Ti", "2d", "1/3", "2/3", 0.4329], ["Pd", "2c", 0, 0, 0.3355], ["Pd", "2d", "1/3", "2/3", 0.0923], ["Sn", "2d", "1/3", "2/3", 0.7723]], "relaxed_in": "r²SCAN", "starting_structure": "a calculated one from the Alexandria database"}, "values": {"sites": {"Ti1": {"Vzz_1e21_V_per_m2": 2.04, "asymmetry": 0.0, "Vzz_axis": "along c (towards a neighbouring Pd)", "isotope": "49Ti", "quadrupole_coupling_size_MHz": 12.2, "highest_NQR_line_MHz": 2.61}, "Ti2": {"Vzz_1e21_V_per_m2": 1.73, "asymmetry": 0.0, "Vzz_axis": "along c (along its bonds to Pd and Sn)", "isotope": "49Ti", "quadrupole_coupling_size_MHz": 10.3, "highest_NQR_line_MHz": 2.21}, "Pd1": {"Vzz_1e21_V_per_m2": -2.01, "asymmetry": 0.0, "isotope": "105Pd", "quadrupole_coupling_size_MHz": 32.0, "highest_NQR_line_MHz": 9.61}, "Pd2": {"Vzz_1e21_V_per_m2": -2.96, "asymmetry": 0.0, "isotope": "105Pd", "quadrupole_coupling_size_MHz": 47.2, "highest_NQR_line_MHz": 14.2}, "Sn": {"Vzz_1e21_V_per_m2": -5.33, "asymmetry": 0.0}}}, "ground_state": {"method": "r²SCAN", "program": "our DFT code", "energy_above_hull_meV_per_atom": 51, "magnetic_order": "ferromagnetic", "kind_of_order_is_decided_in_this_method": false}, "notes_on_the_results": {"notes": ["The gradient at Pd1 and Pd2 is what is left of large parts that cancel. In our repeats of gradients over 0.3 × 10²¹ V/m² that passed our other checks, our DFT code's and VASP's sizes differed by over a quarter at 3 of 36 sites of Pd and 12 of 55 of Pt.", "At Pd1, Pd2 and Sn, a coarser mesh of k-points may change the gradient by up to a quarter, or by 0.04 × 10²¹ V/m² where it is small.", "The remaining notes are on the crystal's structure and ground state.", "The magnetic order is undecided, since the lowest states are too close to rank with confidence."]}, "run_times": {"this_property": ["Our DFT code, r²SCAN single point with electric field gradients, 2 runs (9 atoms, spin-polarised): 46 s (1,536 k-points) and 75 s (3,087 k-points) on 16 vCPUs (AMD EPYC)."]}}